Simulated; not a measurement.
{"formula": "SrTiGeO5", "space_group": "P2_1/c", "property": "dielectric response", "method": {"name": "r²SCAN perturbation theory, at 0 K", "program": "dft", "known_error": "In our tests against measurements, in r²SCAN, electronic permittivities under 5, in transition metals' compounds, were typically 10% off (4 crystals), and static ones from 20 to 40 were 16% off (20, mostly measured at room temperature)."}, "notes": ["The indices and the reflectance, at normal incidence, hold well below the gap and above the vibrations, and the polarisability is by Clausius and Mossotti's relation. A single permittivity is a mean over directions, and the single index and the reflectance follow from the mean electronic permittivity. The principal indices are listed lowest first, and the birefringence is their spread.", "Tensors have x along a and y in the plane of a and b, and a Born tensor is that of the atom at its site's listed position, with a row for each direction of the field. An element's sites are numbered in the structure's order.", "The listed frequencies are harmonic, at Γ and transverse, with each degenerate set given once. Stability away from Γ wasn't calculated.", "The remaining notes are on the crystal's structure and ground state.", "In a wide-gap oxide of Ti, V, Nb, Ta, Mo or W, the gap in r²SCAN is typically 0 to 15% below the measured edge of absorption, by our tests."], "caution": "Some of these results are doubtful; see the notes after them.", "values": {"static_permittivity": 25.5, "electronic_permittivity": 4.21, "ionic_permittivity": 21.2, "refractive_index": 2.05, "principal_refractive_indices": [1.988, 2.008, 2.154], "birefringence": 0.166, "reflectance_below_the_gap": 0.119, "electronic_polarisability_Å3_per_formula_unit": 12.6, "static_permittivity_tensor": [[26.1, 0, -8.7], [0, 15.7, 0], [-8.7, 0, 34.6]], "electronic_permittivity_tensor": [[4.01, 0, -0.18], [0, 4.03, 0], [-0.18, 0, 4.59]], "born_charges_e": [{"site": "Sr", "mean": 2.51, "tensor": [[2.55, 0.03, 0.14], [-0.01, 2.67, 0], [0.14, -0.1, 2.29]]}, {"site": "Ti", "mean": 6.05, "tensor": [[5.57, 0.28, -1.23], [0.65, 5.05, 0.04], [-0.41, 0.77, 7.54]]}, {"site": "Ge", "mean": 3.67, "tensor": [[3.44, -0.05, 0.76], [0.03, 4.05, 0.01], [-0.14, 0.06, 3.53]]}, {"site": "O1", "mean": -2.33, "tensor": [[-3.05, 0.77, -0.86], [0.82, -2.11, 0.34], [-0.79, 0.37, -1.83]]}, {"site": "O2", "mean": -2.25, "tensor": [[-1.83, 0.22, 0.13], [0.13, -2.93, -0.69], [0.12, -0.7, -1.99]]}, {"site": "O3", "mean": -3.05, "tensor": [[-1.92, 0.1, 1.84], [0.05, -1.76, -0.11], [1.79, -0.23, -5.48]]}, {"site": "O4", "mean": -2.25, "tensor": [[-1.84, -0.27, 0.14], [-0.17, -2.82, 0.76], [0.16, 0.81, -2.08]]}, {"site": "O5", "mean": -2.35, "tensor": [[-2.91, -0.75, -0.92], [-0.86, -2.15, -0.41], [-0.86, -0.47, -1.98]]}], "infrared_active_frequencies_cm-1": [66, 90, 128, 145, 147, 161, 162, 179, 189, 200, 211, 227, 229, 244, 258, 266, 277, 285, 290, 296, 312, 321, 325, 344, 357, 374, 385, 388, 407, 431, 432, 439, 468, 471, 515, 524, 664, 684, 695, 712, 720, 787, 792, 827, 871], "permittivity_that_each_adds": [0.01, 2.02, 0.0, 0.0, 2.45, 0.17, 0.29, 1.69, 3.22, 0.0, 0.04, 0.75, 0.05, 0.34, 1.68, 2.57, 1.28, 0.2, 0.01, 0.04, 0.02, 0.06, 0.89, 0.0, 0.65, 0.21, 0.26, 0.01, 0.0, 0.49, 0.01, 0.04, 0.22, 0.15, 0.58, 0.07, 0.34, 0.26, 0.04, 0.01, 0.12, 0.0, 0.0, 0.0, 0.0], "other_optical_frequencies_cm-1": [52, 69, 93, 106, 119, 126, 136, 143, 145, 159, 181, 193, 212, 213, 227, 237, 241, 246, 248, 262, 273, 285, 291, 304, 325, 342, 350, 356, 381, 415, 416, 433, 434, 445, 446, 468, 475, 512, 539, 681, 688, 702, 713, 718, 733, 798, 814, 880], "highest_polar_longitudinal_frequency_cm-1": 873}, "structure": {"cell": {"a": 6.801, "b": 9.08, "c": 7.228, "beta": 113.48}, "sites": [["Sr", "4e", 0.2529, 0.0792, 0.2453], ["Ti", "4e", 0.2491, 0.7476, 0.988], ["Ge", "4e", 0.2489, 0.0635, 0.7482], ["O", "4e", 0.0546, 0.1842, 0.5843], ["O", "4e", 0.1499, 0.5457, 0.393], ["O", "4e", 0.2516, 0.6911, 0.7504], ["O", "4e", 0.3461, 0.5439, 0.1008], ["O", "4e", 0.4438, 0.1819, 0.9162]], "relaxed_in": "r²SCAN", "starting_structure": "a calculated one from the Materials Project"}, "ground_state": {"method": "r²SCAN", "program": "dft", "energy_above_hull_meV_per_atom": 0, "magnetic_order": "none"}, "notes_on_the_results": {"notes": ["The k-mesh may be coarse for the vibrations. It wasn't refined further, since a small error in their forces would change the static permittivity by under 4%.", "Of the 21.2 that the ions add to the mean permittivity, 3.22 comes from the vibration at 189 cm⁻¹ (kinetic energy 55% O, 28% Ti and 16% Ge), 2.57 from that at 266 cm⁻¹ (59% O and 36% Ti) and 2.45 from that at 147 cm⁻¹ (44% Sr, 36% Ti and 11% Ge). The lowest vibration that adds 0.1 or more is at 90 cm⁻¹ (61% Sr, 21% O and 13% Ti), and adds 2.02. The polar vibrations' mean frequency, weighted by what each adds and taken over inverse squares, is 180 cm⁻¹.", "The lowest optical vibration's kinetic energy is 72% Sr, 15% O and 11% Ti, and the highest one's 92% O.", "The structure's symmetry forbids piezoelectricity."]}, "run_times": {"this_property": ["r²SCAN DFPT Γ-point phonons, permittivity and Born charges with their ground state (32 atoms, 24 k-points, further k-points of its own for the field's response): 2.0 min on 16 vCPUs (AMD EPYC)."]}}